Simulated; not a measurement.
{"formula": "C12H15N5O5", "space_group": "P-1", "property": "spin–orbit splittings at the band edges", "method": {"name": "r²SCAN with spin–orbit coupling", "program": "dft", "known_error": "In our tests on 11 semiconductors with no atom heavier than tellurium, r²SCAN's split-off energies were typically 5% under the measured ones (in Carrier and Wei, arXiv:cond-mat/0403409), while its gaps are usually too narrow, and its spin splittings have had only one test against measurement (Sakano et al., arXiv:1205.3005)."}, "notes": ["The bands, and so the gap, were made self-consistent with spin–orbit coupling, with no atom moved.", "The crystal has an inversion, which with time reversal keeps every level twofold, so no band's spins are split.", "Coordinates of k are in the reciprocal axes of the conventional cell."], "caution": "The crystal's structure or ground state is in some doubt; see the notes after the results.", "values": {"r²SCAN_gap_without_the_coupling_eV": 1.96, "r²SCAN_gap_with_the_coupling_eV": 1.96, "valence_top_at": "zone-boundary point k = (0.5, 0.5, 0)", "conduction_bottom_at": "zone-boundary point k = (0.5, 0, 0)", "valence_spin_splitting_meV": 0, "valence_spin_splitting_coefficient_α_eV_Å": 0, "conduction_spin_splitting_meV": 0, "conduction_spin_splitting_coefficient_α_eV_Å": 0}, "structure": {"cell": {"a": 7.702, "b": 8.099, "c": 12.029, "alpha": 72.9, "beta": 79.88, "gamma": 62.84}, "sites": [["C", "2i", -0.0053, 0.4235, 0.2464], ["C", "2i", 0.0589, 0.4284, 0.6967], ["C", "2i", 0.0576, 0.7293, 0.6923], ["C", "2i", 0.1566, 0.4316, 0.5895], ["C", "2i", 0.1522, 0.732, 0.5812], ["C", "2i", 0.2038, 0.5843, 0.53], ["C", "2i", 0.2819, 0.9909, 0.9195], ["C", "2i", 0.3609, 0.1345, 0.9034], ["C", "2i", 0.3836, 0.8441, 0.8501], ["C", "2i", 0.4606, 0.2128, 0.3405], ["C", "2i", 0.4593, 0.6917, 0.224], ["C", "2i", 0.4727, 0.9499, 0.2781], ["H", "2i", -0.017, 0.6864, 0.2609], ["H", "2i", 0.0961, 0.6374, 0.0065], ["H", "2i", 0.1934, 0.3143, 0.5503], ["H", "2i", 0.1426, 0.318, 0.1047], ["H", "2i", 0.13, 0.0711, 0.8923], ["H", "2i", 0.1836, 0.853, 0.5371], ["H", "2i", 0.2758, 0.5892, 0.4442], ["H", "2i", 0.2921, 0.5266, 0.079], ["H", "2i", 0.2736, 0.9225, 1.0116], ["H", "2i", 0.303, 0.2707, 0.3571], ["H", "2i", 0.3002, 0.7525, 0.2312], ["H", "2i", 0.5058, 0.3277, 0.3071], ["H", "2i", 0.4675, 0.8793, 0.579], ["H", "2i", 0.4815, 0.4045, 0.6932], ["H", "2i", 0.4834, 0.3843, 0.8445], ["O", "2i", 0.0688, 0.0111, 0.6855], ["O", "2i", 0.0738, 0.1082, 0.1631], ["O", "2i", 0.3227, 0.231, 0.9732], ["O", "2i", 0.375, 0.6906, 0.8787], ["O", "2i", 0.3846, 0.9122, 0.3688], ["N", "2i", 0.0156, 0.8852, 0.7398], ["N", "2i", 0.0921, 0.4301, 0.1418], ["N", "2i", 0.1437, 0.5824, 0.089], ["N", "2i", 0.4771, 0.1555, 0.8047], ["N", "2i", 0.4793, 0.8972, 0.7475]], "relaxed_in": "r²SCAN+rVV10", "starting_structure": "a measured one from the Crystallography Open Database"}, "ground_state": {"method": "r²SCAN+rVV10", "program": "dft", "energy_above_hull_meV_per_atom": 290, "magnetic_order": "none"}, "notes_on_the_results": {"notes": ["Without the coupling, neither edge is a threefold level that lies clear of the other bands, so no split-off energy is given.", "The remaining notes are on the crystal's structure and ground state.", "Its volume ends 8% smaller and its cell's c ends 7% shorter than in the measured structure from which it began. The calculation leaves out thermal and zero-point expansion.", "In our tests on crystals of molecules, so narrow a gap in r²SCAN+rVV10 was typically 25 to 40% narrower than HSE06's, which may itself be too narrow."]}, "run_times": {"this_property": ["r²SCAN single point, 2 runs (74 atoms): 12 s (18 k-points) and 37 s (75 k-points) on 16 vCPUs (Intel Xeon).", "r²SCAN single point with band energies, 3 runs (74 atoms, 18 k-points): from 12 s (bands at 15 k-points) to 44 s (bands at 59 k-points) on 16 vCPUs, summing to 84 s.", "r²SCAN+SOC single point with band energies (74 atoms, 18 k-points, with a search for the band edges over many further k-points): 36 s on 16 vCPUs (Intel Xeon).", "Together these used 45 vCPU-minutes."]}}